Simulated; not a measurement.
{"formula": "BaMnSi3O9", "space_group": "P-6c2", "property": "dielectric response", "method": {"name": "r²SCAN+U (U = 1.7 eV on Mn) finite displacements for the vibrations and the Born charges, by forces and Berry phases, and HSE06 perturbation theory for the electronic permittivity, at 0 K, in its magnetic order and averaged over that order's domains", "program": "dft", "known_error": "In our tests of this method on magnetic insulators in which HSE06 gave a value, most of them with a U, the electronic permittivity was typically 5% from the measured one (12 crystals, whose mean errors reached 10%), and the static one typically 7% (15, many measured at room temperature, whose mean errors reached 21%)."}, "notes": ["Perturbation theory here doesn't take r²SCAN with spin, so the electronic permittivity is HSE06's, on the same structure.", "The indices and the reflectance, at normal incidence, hold well below the gap and above the vibrations, and the polarisability is by Clausius and Mossotti's relation. A single permittivity is a mean over directions, and the single index and the reflectance follow from the mean electronic permittivity. The principal indices are listed lowest first, and the birefringence is their spread.", "Tensors have x along a and y in the plane of a and b, and a Born tensor is that of the atom at its site's listed position, with a row for each direction of the field. An element's sites are numbered in the structure's order.", "The listed frequencies are harmonic, at Γ and transverse, with each degenerate set given once. Stability away from Γ wasn't calculated.", "The static permittivity is for a cell that keeps its shape, so it leaves out any part from a piezoelectric strain.", "The remaining notes are on the crystal's structure and ground state.", "In our tests on oxides, the gap in r²SCAN with a U missed measured ones by 0.5 eV on average, and was about as often too wide as too narrow.", "r²SCAN+U can choose the wrong magnetic order, or give one to a crystal that really has none."], "values": {"static_permittivity": 8.54, "electronic_permittivity": 3.19, "ionic_permittivity": 5.35, "refractive_index": 1.78, "principal_refractive_indices": [1.768, 1.768, 1.817], "birefringence": 0.048, "reflectance_below_the_gap": 0.079, "electronic_polarisability_Å3_per_formula_unit": 18.2, "static_permittivity_tensor": [[7.92, 0, 0], [0, 7.92, 0], [0, 0, 9.77]], "electronic_permittivity_tensor": [[3.13, 0, 0], [0, 3.13, 0], [0, 0, 3.3]], "born_charges_e": [{"site": "Ba", "mean": 2.77, "tensor": [[3.1, 0, 0], [0, 3.1, 0], [0, 0, 2.12]]}, {"site": "Mn", "mean": 4.02, "tensor": [[3.6, 0, 0], [0, 3.6, 0], [0, 0, 4.85]]}, {"site": "Si", "mean": 3.67, "tensor": [[2.9, -0.13, 0], [0.76, 4.07, 0], [0, 0, 4.04]]}, {"site": "O1", "mean": -1.99, "tensor": [[-1.56, 0.76, 0], [0.4, -3.05, 0], [0, 0, -1.35]]}, {"site": "O2", "mean": -1.97, "tensor": [[-1.56, -0.28, 0.8], [-0.5, -1.85, 0.63], [0.94, 0.55, -2.51]]}], "infrared_active_frequencies_cm-1": [73, 116, 151, 168, 260, 286, 345, 379, 392, 400, 404, 447, 503, 585, 742, 750, 921, 927, 938, 1015, 1022], "permittivity_that_each_adds": [0.9, 1.53, 0.02, 0.03, 0.01, 0.02, 0.76, 0.0, 0.19, 0.21, 0.03, 0.27, 0.22, 0.0, 0.0, 0.24, 0.35, 0.45, 0.0, 0.02, 0.11], "other_optical_frequencies_cm-1": [78, 78, 106, 177, 204, 204, 222, 227, 258, 276, 286, 306, 348, 354, 409, 422, 436, 504, 516, 539, 565, 565, 568, 587, 629, 650, 953, 956, 963, 974, 1021, 1050, 1129], "highest_polar_longitudinal_frequency_cm-1": 1114}, "structure": {"cell": {"a": 6.584, "c": 9.639}, "sites": [["Ba", "2a", 0, 0, 0], ["Mn", "2c", "1/3", "2/3", 0], ["Si", "6k", 0.4529, 0.0383, 0.25], ["O", "6k", 0.4067, 0.263, 0.25], ["O", "12l", 0.1009, 0.4266, 0.1103]], "relaxed_in": "r²SCAN+U (U = 1.7 eV on Mn)", "starting_structure": "a guess, made by putting other elements into another crystal's structure, and relaxing or resizing it with learned potentials"}, "ground_state": {"method": "r²SCAN+U", "program": "dft", "energy_above_hull_meV_per_atom": 0, "magnetic_order": "antiferromagnetic"}, "notes_on_the_results": {"notes": ["Of the 5.35 that the ions add to the mean permittivity, 1.53 comes from the vibration at 116 cm⁻¹ (kinetic energy 67% Ba, 18% O and 11% Si), 0.90 from that at 73 cm⁻¹ (67% Ba and 17% O) and 0.76 from that at 345 cm⁻¹ (59% O and 40% Mn). The polar vibrations' mean frequency, weighted by what each adds and taken over inverse squares, is 133 cm⁻¹.", "The lowest optical vibration's kinetic energy is 67% Ba and 17% O, and the highest one's 62% O and 38% Si.", "For comparison, the crystal was relaxed again and calculated wholly in PBEsol, with a U of 3.9 eV on Mn. Its volume there is 0.2% smaller. Its gap on the k-mesh is then 2.33 eV. That gives a mean electronic permittivity of 3.62 and a static one of 9.41, with the lowest vibration at 68 cm⁻¹. That relaxation, and any run in PBEsol with phonons or Berry phases, count in this record's times, but not in its values."]}, "run_times": {"this_property": ["r²SCAN+U finite-difference Γ-point phonons with their ground state (56 atoms, 24 k-points, spin-polarised): 21 min on 16 vCPUs (Intel Xeon).", "r²SCAN+U single point with Berry-phase polarisation, 49 runs (56 atoms, 45 k-points, spin-polarised): 30 s to 2.5 min each on 16 vCPUs, summing to 70 min.", "HSE06 single point (56 atoms, 8 k-points, spin-polarised): 2.6 min on 16 vCPUs (Intel Xeon).", "HSE06 DFPT permittivity and Born charges with their ground state (56 atoms, 8 k-points, further k-points of its own for the field's response, spin-polarised): 15 min on 32 vCPUs (Intel Xeon).", "PBEsol+U single point (56 atoms, 12 k-points, spin-polarised): 48 s on 4 vCPUs (Intel Xeon).", "PBEsol+U single point (56 atoms, 60 k-points, spin-polarised): 44 s on 16 vCPUs (Intel Xeon).", "PBEsol+U relaxation (56 atoms, 12 k-points, spin-polarised, 5 steps): 25 s on 16 vCPUs (Intel Xeon).", "PBEsol+U single point with band energies, 2 runs (56 atoms, 60 k-points, spin-polarised): 44 s (bands at 14 k-points) and 2.1 min (bands at 54 k-points) on 16 vCPUs (Intel Xeon).", "PBEsol+U DFPT Γ-point phonons, permittivity and Born charges with their ground state (56 atoms, 24 k-points, further k-points of its own for the field's response, spin-polarised): 12 min on 16 vCPUs (Intel Xeon).", "Together these used 37 vCPU-hours."]}}